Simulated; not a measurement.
{"formula": "Sc2MoInC", "space_group": "P4/mmm", "property": "Bader charges", "method": {"name": "r²SCAN, with Bader's analysis of the density", "program": "our DFT code", "known_error": "In our tests on over 100 crystals, our DFT code's and VASP's mean charges of an element differed by 0.01 e in the median, and by about 0.3 e at most, in perchlorates, where our DFT code's match a calculation with all the electrons."}, "notes": ["A Bader charge is not an oxidation state: in a salt it's usually smaller, and in an alloy it also counts how the atoms share the space.", "Our own script averages the atoms' charges, and gives any maximum of the density on a bond between two like atoms of a non-metal or metalloid to those atoms.", "Electrons between the atoms, as in an electride, count as an atom's unless the density has a maximum there."], "values": {"mean_charges_e": {"Sc": 1.55, "Mo": 0.18, "In": -1.26, "C": -2.03}, "mean_basin_volumes_Å3": {"Sc": 11.0, "Mo": 20.5, "In": 29.5, "C": 13.9}}, "structure": {"cell": {"a": 4.564, "c": 4.123}, "sites": [["Sc", "2e", 0, 0.5, 0.5], ["Mo", "1a", 0, 0, 0], ["In", "1c", 0.5, 0.5, 0], ["C", "1b", 0, 0, 0.5]], "relaxed_in": "r²SCAN", "starting_structure": "a calculated one from the Alexandria database"}, "ground_state": {"method": "r²SCAN", "program": "our DFT code", "energy_above_hull_meV_per_atom": 106, "magnetic_order": "none"}, "run_times": {"this_property": ["Our DFT code, r²SCAN single point with Bader charges (5 atoms, 1,008 k-points): 11 s on 4 vCPUs (AMD EPYC)."]}}